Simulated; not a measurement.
{"material": "CoSn with Cu on 2 of 12 Co sites", "family": "alloyed compounds of solder joints and wire bonds", "design": {"compound": "CoSn", "pad_additive": "Cu", "pad_percent": 20, "solder_additive": "none", "solder_percent": 20}, "formula": "Co5CuSn6", "started_from": "a structure of the plain compound from a list of calculated crystals, which a learned potential may have relaxed", "space_group_of_that_start": "P6/mmm", "method": "r²SCAN, at 0 K, with the cell and atoms relaxed and without spin–orbit coupling", "check_against_measurements": {"summary": "For plain compounds the change of volume passed its check against diffraction, where differences between two missed by 1.6 percentage points (root mean square, 106 crystals), or 2.1 for those of Fe and Co (19). So did an additive's effect on it in alloys without Fe or Co, missing by 0.8 in 10 series. The heat was compared with calorimetry on 52 crystals, and on 11 additions, whose effects it missed by 3.7 kJ for each mole of atoms, against a bar of 2.5, and the energy above rivals is unchecked.", "properties": {"change of volume": {"bar": "missed, with an error in an additive's effect of 1.01 percentage points in alloys with Fe or Co, the only ones that missed, against a bar of 1 and 1.7 for predicting no change", "least_change_taken_as_resolved": "2.2 percentage points"}, "heat of reaction": {"bar": "missed, with an error in a change of 11 kJ for each mole of atoms, against a bar of 8 and 27 for predicting no change", "least_change_taken_as_resolved": "11.1 kJ/mol of atoms"}}}, "warnings": "The compound is in the lowest of the ordered structures that were tried, which isn't always the one that is known, and it may form only when hot or under pressure. Most measured compounds of Cu, Ni, Fe and Co give out more heat than is calculated, so a positive heat needn't mean that one doesn't form. The rivals are the elements and a list of binary compounds, calculated in the same way, with no solid solutions or ternary compounds. Phonons aren't tested.", "volume_change_on_forming_from_the_solid_elements_percent": -11.51, "heat_of_formation_kJ_per_mole_of_atoms": -1.73, "energy_above_its_rivals_kJ_per_mole_of_atoms": 0.08, "rivals_lowest_mixture_by_shares_of_the_atoms": {"CoSn": 0.833, "CuSn": 0.167}, "largest_move_of_an_atom_on_relaxing_angstrom": 0.1, "largest_strain_of_the_cells_shape_percent": 2.2, "passes_the_test_of_stability": true, "test_of_stability": "On relaxing, no atom moves by over 0.6 Å and the cell's shape strains by at most 12%. The crystal also lies at most 5 kJ for each mole of atoms above its rivals, or, if the compound without additives already lies above its own rivals, at most 5 kJ more than that.", "volume_cubic_angstrom_per_atom": 16.956, "density_g_per_cm3": 8.736, "structure_before_relaxing": {"cell_angstrom": [[5.267, -4.2178, 0.0], [5.267, 4.2178, 0.0], [-2.6335, 0.0, 4.5613]], "symbols": ["Co", "Co", "Co", "Sn", "Sn", "Sn", "Co", "Cu", "Co", "Sn", "Sn", "Sn"], "fractional_positions": [[0.25, 0.25, 0.5], [0.5, 0.5, 0.5], [0.5, 0.5, 0.0], [0.83333, 0.33333, 0.33333], [0.66667, 0.16667, 0.66667], [0.25, 0.25, -0.0], [0.75, 0.75, 0.5], [0.0, 0.0, 0.5], [0.0, 0.0, 0.0], [0.33333, 0.83333, 0.33333], [0.16667, 0.66667, 0.66667], [0.75, 0.75, 0.0]]}, "structure_after_relaxing": {"cell_angstrom": [[5.2054, -4.2692, 0.0802], [5.2054, 4.2692, 0.0802], [-2.5335, -0.0, 4.539]], "symbols": ["Co", "Co", "Co", "Sn", "Sn", "Sn", "Co", "Cu", "Co", "Sn", "Sn", "Sn"], "fractional_positions": [[0.24499, 0.24499, 0.51301], [0.5, 0.5, 0.5], [0.5, 0.5, 0.0], [0.83171, 0.34266, 0.3292], [0.65734, 0.16829, 0.6708], [0.25615, 0.25615, 0.02024], [0.75501, 0.75501, 0.48699], [-0.0, -0.0, 0.5], [-0.0, -0.0, 0.0], [0.34266, 0.83171, 0.3292], [0.16829, 0.65734, 0.6708], [0.74385, 0.74385, -0.02024]]}, "additives_sites": "One ordered arrangement, the lowest that the learned potential PET-MAD found on relaxing candidates. It also gave the starting volume.", "moments_from_a_parallel_start_bohr_magnetons": [0.11, 0.31, -0.65, -0.01, -0.01, -0.01, 0.11, 0.01, 0.84, -0.01, -0.01, -0.01], "unused_percentage": "Where the design's additive is \"none\", nothing is added, and the percentage beside it has no effect.", "run_times": ["search of arrangements with the learned potential PET-MAD (24 atoms): 45 s on 16 vCPUs (AMD EPYC).", "r²SCAN relaxation of the cell, 2 runs (12 atoms): 500 to 918 s each on 16 vCPUs (AMD EPYC)."]}